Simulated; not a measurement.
{"formula": "RbAc2IrO6(O2)", "space_group": "P2/m", "property": "band gap", "method": {"name": "HSE06, without phonons or spin–orbit coupling", "program": "The DFT code (and the DFT code for the ground state's spin–orbit coupling)", "known_error": "In our one test on a magnet of a 4d or 5d metal HSE06's gap was about 2 eV wider than the measured one, and in 44 magnetic insulators of 3d metals it missed by 0.7 eV on average."}, "notes": ["Whether the gap is direct is judged in the zone of the magnetic cell, which is twice as large as the crystal's primitive cell and folds its bands.", "HSE06 with spin–orbit coupling isn't set up here for magnets.", "Spin–orbit coupling, which is left out, may change this gap.", "An atomic sphere holds only a third to three quarters of a 4d or 5d ion's spin.", "The remaining notes are on the crystal's structure and ground state.", "The ground state's two gaps alone don't show whether spin–orbit coupling has inverted the bands.", "Without a U, r²SCAN can turn an insulating oxide or halide with moments into a metal.", "The magnetic orders were compared without spin–orbit coupling, which is strong on Ir, and can change which is lowest.", "r²SCAN can give a metal moments that are too large, or that the real one lacks, and can choose the wrong order."], "caution": "Some of these results are doubtful; see the notes after them.", "structure": {"cell": {"a": 4.422, "b": 5.435, "c": 7.69, "beta": 106.19}, "sites": [["Rb", "1a", 0, 0, 0], ["Ac", "2n", 0.3782, 0.5, 0.7109], ["Ir", "1c", 0, 0, 0.5], ["O", "2m", 0.3396, 0, 0.7157], ["O", "2n", 0.163, 0.5, 0.995], ["O", "4o", 0.1853, 0.2577, 0.3961]], "relaxed_in": "r²SCAN", "starting_structure": "a calculated one from the Alexandria database"}, "values": {"band_gap_eV": 0.46, "gap_type": "direct", "least_direct_gap_eV": 0.46, "band_gap_with_spin_orbit_eV": null, "sizes_of_the_largest_moments_within_atomic_spheres_μB": {"Ir": 0.75, "O": 0.3}}, "ground_state": {"method": "r²SCAN", "program": "The DFT code, and the DFT code for spin–orbit coupling, in r²SCAN's locally collinear form", "energy_above_hull_meV_per_atom": 70, "band_gap_eV": 0.0, "band_gap_with_spin_orbit_eV": 0.06, "magnetic_order": "antiferromagnetic", "kind_of_order_is_decided_in_this_method": false}, "notes_on_the_results": {"notes": ["HSE06's state is the lower of two that were found with the d or f orbitals filled differently, by 5 meV per atom.", "HSE06 can hold up moments and open a false gap in a compound of a 4d or 5d metal that is really a metal, as many ruthenates and molybdates are.", "The remaining notes are on the crystal's structure and ground state.", "The magnetic order is undecided, since the lowest states are too close to rank with confidence.", "The run with the coupling has a gap of 0.06 eV, and the ground state has none without it, where one under 0.05 eV counts as none. The spins' common axis was held where it started, and another may be lower in energy.", "With spin–orbit coupling, Ir's spin density can point many ways within each atom, and r²SCAN has no unique form for that. The run with it takes the locally collinear form, which follows the spin's direction at each point. The gap and Ir's spin can depend strongly on that choice, and on the code. The projected form, which is the DFT code's default and takes only the spin along one axis, tends to give narrower gaps, and the multicollinear form wider ones. None is known to be the most accurate."]}, "run_times": {"this_property": ["HSE06 single point with band energies, 3 runs (24 atoms, 12 k-points, spin-polarised): from 40 s to 80 s (both of those: bands at 15 k-points) on 32 vCPUs, summing to 3.0 min.", "PBEsol+U single point, 6 runs (24 atoms, 8 k-points, spin-polarised): 32 to 65 s each on 4 vCPUs (Intel Xeon), summing to 5.3 min.", "PBEsol+U search for the lowest filling of the orbitals (24 atoms, 8 k-points, spin-polarised, light settings): 3.7 min on 4 vCPUs (Intel Xeon).", "Together these used 2.2 vCPU-hours."]}}